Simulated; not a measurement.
{"formula": "Ru2MnSi", "space_group": "Fm-3m", "property": "magnetocrystalline anisotropy and orbital moments", "method": {"name": "r²SCAN with spin–orbit coupling, in the projected form, by second variation, summed by tetrahedra", "program": "dft", "known_error": "On 20 ferromagnetic metals in our tests, given their measured structures and orders, it had the measured easy direction for 16 and the anisotropy constant within a factor of two for 10, but another order can reverse its sign. r²SCAN has no unique form for spins that can tilt. On 60 random magnets with small cells, in the DFT code but with smearing, older PAW data and coarser k-meshes, the spin–orbit part in its multicollinear form, which we trust less, differed from the projected form's by a median of 21%, and had the other sign for 6. In the projected form, second variation came within 10% of self-consistent runs for 56 of the 58 of those that had both."}, "notes": ["In the calculated order, spins are opposed in half of the Mn–Mn pairs at 4.16 Å and in all at 5.88 Å. The real crystal's pattern can be another.", "The anisotropy is for 0 K, and includes the dipolar energy. We haven't tested the orbital moments against measurements.", "The remaining notes are on the crystal's structure and ground state.", "r²SCAN can give a metal moments that are too large, or that the real one lacks, and can choose the wrong order."], "caution": "The crystal's structure or ground state is in some doubt; see the notes after the results.", "values": {"anisotropy_constant_MJ_per_m3": 3.21, "anisotropy_energy_meV_per_magnetic_atom": 1.0, "easy_axis": "[1 1 −1]", "direction_is_clear_of_the_k_point_error": true, "orbital_moments_μB": {"spins along [1 1 −1]": {"Ru": -0.019, "Mn": 0.032}, "spins along [1 −1 0]": {"Ru": -0.005, "Mn": 0.03}}}, "structure": {"cell": {"a": 5.883}, "sites": [["Ru", "8c", 0.25, 0.25, 0.25], ["Mn", "4a", 0, 0, 0], ["Si", "4b", 0.5, 0.5, 0.5]], "relaxed_in": "r²SCAN", "starting_structure": "a calculated one from the Materials Cloud three-dimensional crystals database, as copied in the data set Massive Atomic Diversity"}, "ground_state": {"method": "r²SCAN", "program": "dft", "energy_above_hull_meV_per_atom": 0, "magnetic_order": "antiferromagnetic"}, "notes_on_the_results": {"notes": ["Spin–orbit coupling is added to the collinear state by second variation. In r²SCAN the spin moments within atomic spheres are Ru ±0.08, Mn ±3.29 μB.", "The easy axis is [1 1 −1]. Spins at right angles to it, along [1 −1 0], cost 1.02 meV per magnetic atom more, so K = 3.21 MJ/m³, to within about 0.12 from the k-points and how they are summed. The order has less symmetry than the crystal, and this is for the domain whose spins are reversed by the shortest step along [110] and kept by that along [011].", "In meV per magnetic atom, the energy along [1 −1 0] less that along [1 1 −1] is made of +1.02 from spin–orbit coupling in second variation with smearing, +0.07 from removing the smearing and −0.07 from the dipolar fields between the atoms (without a sample's shape). Half the change in each element's spin–orbit energy is Ru +1.01, Mn −0.02, Si +0.00. That splits what two elements cause together equally between them, and would add up to the first part if second order were exact.", "Orbital moments are means over a site's atoms, projected on orthogonalised (Löwdin) atomic orbitals, in second variation, and positive where parallel to the atom's spin.", "The dipolar part is summed over the spin density of the run without spin–orbit coupling. It leaves out each atom's field on itself, taking an atom to be all the points that lie nearest to it.", "In its projected form, r²SCAN sees the spin density only along the direction that is being tested, so a tilt of the spins away from that direction has no exchange field.", "The finest k-mesh has 3,136 points. The directions' energies are summed on it by tetrahedra, which have no smearing but converge more slowly with the k-mesh. The density, the spin and orbital moments and the elements' shares have a Gaussian smearing of 0.1 eV. The PAW data and the cutoff, of 528 eV, are the defaults of the DFT code.", "The remaining notes are on the crystal's structure and ground state.", "In its magnetic order, a distortion shifts atoms by up to 0.01 Å, which is averaged out in the structure that is given."]}, "run_times": {"this_property": ["r²SCAN single point (8 atoms, 392 k-points, spin-polarised): 9 s on 4 vCPUs (Intel Xeon).", "NumPy and SciPy, dipolar sum over the spin density: 2 s on 4 vCPUs (Intel Xeon).", "r²SCAN single point with force-theorem magnetic anisotropy, continued from the converged state, 2 runs (8 atoms, 392 k-points, spin-polarised): 34 s and 1.9 min (3,136-point k-mesh for the non-self-consistent bands) on 4 vCPUs (Intel Xeon).", "Together these used 11 vCPU-minutes."]}}